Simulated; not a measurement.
{"formula": "V2MoF8", "space_group": "C2/m", "property": "band gap", "method": {"name": "HSE06, without phonons or spin–orbit coupling", "program": "dft", "known_error": "In our tests on 44 magnetic insulators of 3d metals, HSE06 missed the measured gap, mostly an edge of absorption, by 0.7 eV on average, and was usually too wide."}, "notes": ["Whether the gap is direct is judged in the zone of the magnetic cell, which is twice as large as the crystal's primitive cell and folds its bands.", "HSE06 can hold up moments and open a false gap in a compound that is really a metal, as many with one d electron or a mixed valence are.", "An atomic sphere holds only a third to three quarters of a 4d or 5d ion's spin.", "The remaining notes are on the crystal's structure and ground state.", "r²SCAN+U can choose the wrong magnetic order, or give one to a crystal that really has none."], "caution": "The crystal's structure or ground state is in some doubt; see the notes after the results.", "structure": {"cell": {"a": 9.659, "b": 6.962, "c": 4.182, "beta": 90.98}, "sites": [["V", "4i", 0.38, 0, 0.7494], ["Mo", "2a", 0, 0, 0], ["F", "4i", 0.18, 0, 0.7447], ["F", "4i", 0.4068, 0, 0.2477], ["F", "8j", 0.1013, 0.2192, 0.243]], "relaxed_in": "r²SCAN+U (U = 1 eV on V and 2.7 eV on Mo)", "starting_structure": "a calculated one from the Alexandria database"}, "values": {"band_gap_eV": 0.33, "gap_type": "indirect", "least_direct_gap_eV": 0.37, "sizes_of_the_largest_moments_within_atomic_spheres_μB": {"V": 1.85, "Mo": 1.73}}, "ground_state": {"method": "r²SCAN+U", "program": "dft", "energy_above_hull_meV_per_atom": 70, "band_gap_eV": 0.0, "magnetic_order": "antiferromagnetic", "kind_of_order_is_decided_in_this_method": false}, "notes_on_the_results": {"notes": ["The remaining notes are on the crystal's structure and ground state.", "The lowest calculated mixture of competing phases rests on the fitted energy of Mo, with which that metal's compounds are usually off by 0.1 eV for each of its atoms, and seldom by over 0.3. Alloys and other metal-rich compounds of Mo are left out in r²SCAN+U, and one of them might lower the mixture.", "The magnetic order is undecided, since the lowest states are too close to rank with confidence.", "The ground state's Fermi level lies less than 0.1 eV above a gap of about 0.9 eV, with 2 electrons between them for every 22 atoms, and about 0.1 eV below a gap of about 2.4 eV, with 2 holes between them for every 22 atoms.", "The crystal comes out as a metal with its U, which suits insulators: a U favours moments, and an order of charges or orbitals that would open a gap can be missed."]}, "run_times": {"this_property": ["HSE06 single point with band energies, 2 runs (22 atoms, 75 k-points, spin-polarised): 91 s (bands at 5 k-points) and 1.8 min (bands at 8 k-points) on 16 vCPUs (AMD EPYC).", "HSE06 single point with band energies (22 atoms, 75 k-points, bands at 8 k-points, spin-polarised): 59 s on 32 vCPUs (AMD EPYC).", "PBEsol+U single point, 2 runs (22 atoms, 16 k-points, spin-polarised): 10 to 12 s each on 4 vCPUs (Intel Xeon).", "PBEsol+U search for the lowest filling of the orbitals (22 atoms, 16 k-points, spin-polarised, light settings): 66 s on 4 vCPUs (AMD EPYC).", "Together these used 90 vCPU-minutes."]}}